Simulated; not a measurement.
{"property": "energy of a planar fault", "host": "Ge", "host_structure": "diamond-cubic", "fault": "coherent twin boundary on (1 1 1)", "condition": "+2% of biaxial strain", "series": ["The coherent twin boundary on (1 1 1) in diamond-cubic Ge, by biaxial strain"], "definition": "The energy is the excess over the perfect crystal, for each unit of the fault's area. The strain lies in the fault's plane, and the crystal is free along the normal.", "method": "r²SCAN, with plane waves and PAW, in a periodic cell of 44 atoms with no vacuum, and two boundaries in its 72 Å. The stacking defines the structure, so none was searched for. The atoms and the cell relaxed along the normal, keeping the threefold symmetry. The plane waves faded out smoothly about a cutoff of 360 eV, with Gaussian smearing of 0.01 eV, and energies are taken to zero width. It was relaxed on 7×7×1 k-points, and its energy is on 11×11×1. The DFT code's search for lower electronic states ran on each final structure, and included magnetic ones. HSE06, PBEsol and LDA repeated it as single points on r²SCAN's structures, at 300, 300 and 300 eV. The structures were scaled by 1.000 for PBEsol and 0.991 for LDA, which brings the pure host to that functional's own volume. HSE06 took the coarser mesh, and its energies add r²SCAN's change from that to the finer one. TASK gave band edges alone. There is no spin–orbit coupling, and no vibration or temperature. Neighbours are listed out to 3.00 Å, or to 1.22 times the nearest one's distance if that is more.", "known_errors": "Against measured intrinsic, I2 and single Shockley faults in 20 semiconductors, the median error was 10% (6 mJ/m²) in r²SCAN, 11% in HSE06, 18% in PBEsol and 29% in LDA. r²SCAN missed by a factor of 1.7 to 4.6 in ZnO, where it was low, and in GaN, InN, BeO, ZnS and ZnSe, where it was high. Other stackings' energies weren't checked. Cells half as long again moved 14 faults' energies by 1.2 mJ/m² (0.5%) on average, and at most by 9 (2.5%). The effect of strain or of carriers hasn't been checked against measurements.", "doubts": ["Some of these results are doubtful; see the notes after them."], "fault_energy_mJ_per_m2": {"r2SCAN": 45.9, "HSE06": 40.8, "PBEsol": 40.2, "LDA": 41.4}, "agreement": "The methods agree on the sign. They span 5.7, or 14% of their mean size.", "band_edges": {"about": "These are one-electron levels of the repeated cell, with no exciton. Each shift is from the perfect crystal's edge, aligned by the atoms' potentials midway between faults, and a narrowing over the gap means that the bands overlap. r²SCAN looked for the edges at the crystal's valleys and along lines of the plane's zone, and the other functionals took its best k-points, which are in the cell's first two reciprocal vectors. A share is a level's within 4 Å of a fault's middle, where 18% of the atoms lie. A level that the fault binds weakly or repels depends on the faults' spacing. A shift away from the gap comes from the repetition, and a lone fault has none. Against 12 measured falls of an exciton's energy at stacking faults, HSE06's narrowing had a median error of 23% (0.03 eV). It was within 15% for six of seven faults in 4H-SiC and 78% too large for the (4,1) fault, and 31 to 52% too small in GaN, ZnO and GaAs. Other boundaries' levels weren't checked. Cells half as long again moved five narrowings by 0.02 eV (14%) on average, and more than doubled 3C-SiC's, which is polar.", "HSE06": {"perfect_gap_eV": 0.238, "narrowing_eV": 0.048, "last_filled_level": {"shift_eV": -0.001, "share_near_a_fault": 0.19, "k_in_the_plane": [0.0, 0.0]}, "first_empty_level": {"shift_eV": -0.049, "share_near_a_fault": 0.52, "k_in_the_plane": [0.0, 0.0]}}, "TASK": {"perfect_gap_eV": 0.283, "narrowing_eV": 0.045, "last_filled_level": {"shift_eV": -0.002, "share_near_a_fault": 0.19, "k_in_the_plane": [0.0, 0.0]}, "first_empty_level": {"shift_eV": -0.047, "share_near_a_fault": 0.53, "k_in_the_plane": [0.0, 0.0]}}, "agreement_on_the_narrowing": "The methods agree on the sign. They span 0.003, or 6% of their mean size."}, "at_the_fault_r2SCAN": {"energy_for_each_cell_of_the_plane_meV": 41.6, "area_of_that_cell_ang2": 14.52, "on_the_coarser_mesh_mJ_per_m2": 45.4, "expansion_along_the_normal_ang": 0.017, "layers_by_cubic_or_hexagonal_stacking": "ccccchcccccccccchccccc", "nearest_inequivalent_atoms": [{"element": "Ge", "height_ang": -5.29, "stacking": "cubic", "neighbours_ang": "1 Ge at 2.464, 3 Ge at 2.493", "bader_charge_e": 0.0}, {"element": "Ge", "height_ang": -4.5, "stacking": "cubic", "neighbours_ang": "1 Ge at 2.461, 3 Ge at 2.493", "bader_charge_e": 0.0}, {"element": "Ge", "height_ang": -2.04, "stacking": "cubic", "neighbours_ang": "1 Ge at 2.461, 3 Ge at 2.495", "bader_charge_e": 0.0}, {"element": "Ge", "height_ang": -1.24, "stacking": "hexagonal", "neighbours_ang": "1 Ge at 2.487, 3 Ge at 2.495", "bader_charge_e": 0.0}]}, "perfect_crystal_r2SCAN": {"space_group": "Fd-3m (227)", "unstrained_cell_to_which_the_indices_refer": {"a_ang": 5.677, "b_ang": 5.677, "c_ang": 5.677, "alpha": 90.0, "beta": 90.0, "gamma": 90.0}, "bulk_modulus_at_fixed_shape_and_sites_GPa": 72, "unstrained_gap_eV": 0.36, "stress_xx_yy_zz_GPa_tension_positive": [3.2, 3.2, 0.0], "atoms": [{"element": "Ge", "neighbours_ang": "1 Ge at 2.463, 3 Ge at 2.494", "bader_charge_e": 0.0}]}, "structure_r2SCAN": {"space_group": "P6_3/mmc (194)", "cell_ang": [[4.094, 0.0, 0.0], [2.047, 3.546, 0.0], [0.0, 0.0, 71.685]], "atoms_ang": ["Ge 0.000 0.000 -0.018", "Ge 0.000 0.000 2.446", "Ge 4.094 2.364 3.238", "Ge 4.094 2.364 5.702", "Ge 2.047 1.182 6.494", "Ge 2.047 1.182 8.958", "Ge 0.000 0.000 9.750", "Ge 0.000 0.000 12.214", "Ge 4.094 2.364 13.005", "Ge 4.094 2.364 15.466", "Ge 2.047 1.182 16.264", "Ge 2.047 1.182 18.751", "Ge 4.094 2.364 19.548", "Ge 4.094 2.364 22.009", "Ge 0.000 0.000 22.801", "Ge 0.000 0.000 25.264", "Ge 2.047 1.182 26.057", "Ge 2.047 1.182 28.520", "Ge 4.094 2.364 29.313", "Ge 4.094 2.364 31.776", "Ge 0.000 0.000 32.569", "Ge 0.000 0.000 35.032", "Ge 2.047 1.182 35.825", "Ge 2.047 1.182 38.288", "Ge 4.094 2.364 39.081", "Ge 4.094 2.364 41.544", "Ge 0.000 0.000 42.337", "Ge 0.000 0.000 44.800", "Ge 2.047 1.182 45.593", "Ge 2.047 1.182 48.056", "Ge 4.094 2.364 48.848", "Ge 4.094 2.364 51.309", "Ge 0.000 0.000 52.106", "Ge 0.000 0.000 54.593", "Ge 4.094 2.364 55.391", "Ge 4.094 2.364 57.852", "Ge 2.047 1.182 58.643", "Ge 2.047 1.182 61.107", "Ge 0.000 0.000 61.899", "Ge 0.000 0.000 64.363", "Ge 4.094 2.364 65.155", "Ge 4.094 2.364 67.619", "Ge 2.047 1.182 68.411", "Ge 2.047 1.182 70.875"]}, "notes_on_the_results": {"doubts": ["In HSE06 the DFT code warned of gap_may_close. That is a numerical caution on a cell with little or no gap, and not a finding."]}, "run_times": ["r²SCAN relaxation of the perfect crystal, in the DFT code (2 atoms): 8 s on 8 vCPUs (AMD EPYC).", "r²SCAN relaxation of a fault, with single points of it and of the perfect crystal, in the DFT code (44 atoms): 258 s on 16 vCPUs (AMD EPYC).", "HSE06 single points on r²SCAN's structures, in the DFT code (44 atoms): 31 s on one H100.", "PBEsol search for the perfect crystal's volume, in the DFT code (2 atoms): 3 s on 8 vCPUs (AMD EPYC).", "PBEsol single points on r²SCAN's structures, in the DFT code (44 atoms): 99 s on 16 vCPUs (AMD EPYC).", "LDA search for the perfect crystal's volume, in the DFT code (2 atoms): 4 s on 8 vCPUs (AMD EPYC).", "LDA single points on r²SCAN's structures, in the DFT code (44 atoms): 112 s on 16 vCPUs (AMD EPYC).", "TASK single points on r²SCAN's structures, in the DFT code (44 atoms): 298 s on 16 vCPUs (AMD EPYC)."]}